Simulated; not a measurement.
{"material": "amorphous Mg₂Y₂O₅ on InGaAs₂", "family": "amorphous insulators on silicon, germanium and other cubic channels", "design": {"channel": "InGaAs2", "host": "Y", "guest": "Mg", "share": 0.5, "nitrogen": 0}, "what": "one cell of amorphous Mg₂Y₂O₅", "formula": "Mg24Y24O60", "method": "Quenched from the melt with the learned potential PET-MAD, which also gave the vibrations, and relaxed with its cell in r²SCAN (our DFT code). The gap with vibrations is from one snapshot, so its difference from the gap at rest is noisy. A gap is at Γ. It passes over one filled level for every 20 anions, and up to as many empty ones that are spread over fewer than ten atoms. The optical permittivity is from r²SCAN in VASP.", "check_against_measurements": {"summary": "This method failed its check, against internal photoemission from one group on 12 channels and photoemission from seven groups on silicon. Between channels, a change in the insulator's conduction edge over the channel's valence edge was 0.68 eV off (root mean square), where 0.5 was allowed and predicting no change gives 0.70. A change of insulator was 0.69 eV off for electrons, against 0.64, and 0.87 for holes, against 0.92. Without silica, both were about twice as far off as predicting no change. Against internal photoemission, the conduction edges of insulators other than silica lay 0.5 eV too low on silicon, on average, and 0.5 eV too high on germanium. Barriers for holes were 0.7 eV too high on average, and Al₂O₃'s and HfO₂'s on silicon 0.9 to 2.3 eV too high. Nine of the alloy channels weren't compared, SiGe among them. The channel's gap, which the barrier for electrons subtracts, is unchecked, as are the density, the permittivity and the bonds.", "properties": {}}, "caveats": ["By our own rule, a cell is partly crystallised if its cations' strongest Bragg peak is over half a perfect crystal's. Glassy ones have 0.15 to 0.4 of it, and some lie between.", "The hybrid's gaps of these glasses can miss those of real films by about 2 eV either way. Silica's is 9.9 eV against a measured 8.9 (Afanas'ev and Stesmans, 2000)."], "quench_ps": 13.8, "partly_crystallised": false, "density_g_cm3": 4.231, "optical_permittivity_zz": 3.451, "gap_ev": {"r2scan": 3.955, "hse06": 4.907, "dielectric_dependent_pbe0": 5.996, "dielectric_dependent_pbe0_with_vibrations": 5.712}, "cations": {"Mg": {"anions_around": 4.417, "median_bond_angstrom": 2.011}, "Y": {"anions_around": 6.375, "median_bond_angstrom": 2.29}}, "largest_force_left_ev_angstrom": 0.038, "structure_from_learned_potential": {"lattice_angstrom": [[11.297, 0.0, 0.0], [0.0, 11.297, 0.0], [0.0, 0.0, 11.297]], "sites_fractional": [["Y", 0.8639, 0.0883, 0.4097], ["O", 0.1959, 0.6597, 0.4761], ["O", 0.9587, 0.2448, 0.5123], ["Y", 0.2451, 0.4837, 0.2795], ["Mg", 0.03, 0.9478, 0.0313], ["Y", 0.3619, 0.9047, 0.0931], ["O", 0.676, 0.72, 0.0037], ["Mg", 0.382, 0.3217, 0.8069], ["Mg", 0.1212, 0.3381, 0.5819], ["O", 0.0128, 0.8918, 0.2034], ["Mg", 0.8738, 0.9566, 0.8483], ["O", 0.9775, 0.2916, 0.925], ["Y", 0.9522, 0.1998, 0.0997], ["Mg", 0.1051, 0.7542, 0.1442], ["Mg", 0.0873, 0.27, 0.3562], ["Mg", 0.4716, 0.4045, 0.1167], ["Y", 0.1081, 0.4052, 0.8389], ["Y", 0.6154, 0.9142, 0.3677], ["Mg", 0.5912, 0.8626, 0.9284], ["O", 0.9523, 0.7619, 0.0281], ["O", 0.5179, 0.2439, 0.058], ["O", 0.047, 0.9527, 0.8588], ["O", 0.0087, 0.1314, 0.2884], ["Y", 0.6259, 0.4399, 0.645], ["O", 0.3284, 0.0095, 0.9267], ["O", 0.4157, 0.677, 0.7208], ["Mg", 0.8514, 0.4032, 0.9517], ["O", 0.9457, 0.6991, 0.5357], ["O", 0.7562, 0.3741, 0.8108], ["O", 0.439, 0.7777, 0.9568], ["O", 0.4624, 0.864, 0.4976], ["O", 0.6988, 0.2609, 0.6033], ["O", 0.5983, 0.596, 0.4972], ["O", 0.7154, 0.7411, 0.2683], ["Y", 0.6098, 0.0799, 0.6799], ["O", 0.2543, 0.2827, 0.9248], ["Y", 0.0623, 0.742, 0.8584], ["O", 0.1757, 0.7691, 0.7003], ["O", 0.5146, 0.4298, 0.8233], ["Mg", 0.5163, 0.501, 0.3841], ["O", 0.0569, 0.49, 0.6553], ["Y", 0.8665, 0.2445, 0.7122], ["O", 0.4608, 0.134, 0.551], ["Y", 0.6025, 0.2173, 0.4342], ["Mg", 0.2709, 0.6255, 0.0111], ["Y", 0.8696, 0.5953, 0.7039], ["O", 0.0792, 0.2211, 0.7177], ["Y", 0.5245, 0.6121, 0.876], ["O", 0.5473, 0.9017, 0.7592], ["Mg", 0.6197, 0.3045, 0.9021], ["O", 0.2074, 0.1979, 0.4741], ["O", 0.0811, 0.3363, 0.1837], ["Mg", 0.4611, 0.1133, 0.9479], ["O", 0.7659, 0.998, 0.2626], ["O", 0.239, 0.831, 0.2274], ["Y", 0.5736, 0.7506, 0.621], ["O", 0.2044, 0.5737, 0.8591], ["O", 0.1407, 0.4212, 0.4253], ["O", 0.2135, 0.9298, 0.4607], ["O", 0.2622, 0.0176, 0.6923], ["O", 0.8808, 0.7939, 0.7633], ["O", 0.7226, 0.8097, 0.512], ["Mg", 0.2174, 0.2411, 0.1003], ["O", 0.1057, 0.1029, 0.05], ["O", 0.7958, 0.0737, 0.7519], ["O", 0.4813, 0.8289, 0.2401], ["Y", 0.3358, 0.8587, 0.7978], ["O", 0.9182, 0.5109, 0.3476], ["Mg", 0.3553, 0.2732, 0.5422], ["Mg", 0.8564, 0.3708, 0.4441], ["Mg", 0.1037, 0.8017, 0.5381], ["Y", 0.1536, 0.0002, 0.2839], ["O", 0.4308, 0.5552, 0.0461], ["O", 0.5511, 0.1063, 0.2834], ["Mg", 0.0434, 0.5594, 0.4767], ["Y", 0.83, 0.8533, 0.1543], ["O", 0.6712, 0.6185, 0.7404], ["Mg", 0.9928, 0.4935, 0.1867], ["O", 0.1435, 0.5858, 0.1509], ["Mg", 0.4242, 0.184, 0.2083], ["O", 0.7624, 0.2759, 0.058], ["O", 0.3982, 0.5969, 0.3079], ["O", 0.9424, 0.5534, 0.8768], ["Mg", 0.8643, 0.8499, 0.5977], ["Y", 0.2521, 0.5878, 0.6628], ["O", 0.7684, 0.2732, 0.3267], ["Mg", 0.3578, 0.9986, 0.5425], ["O", 0.852, 0.0098, 0.0265], ["O", 0.6894, 0.05, 0.4933], ["Y", 0.1711, 0.1062, 0.8628], ["O", 0.3387, 0.3338, 0.204], ["O", 0.4895, 0.3707, 0.4876], ["Y", 0.5569, 0.6671, 0.1679], ["O", 0.8444, 0.502, 0.0971], ["Y", 0.1123, 0.0755, 0.5846], ["O", 0.1987, 0.7922, 0.9933], ["O", 0.5601, 0.9951, 0.0299], ["O", 0.8021, 0.483, 0.562], ["Mg", 0.8351, 0.6403, 0.9906], ["Y", 0.6732, 0.1124, 0.1277], ["Mg", 0.7447, 0.3936, 0.1938], ["O", 0.9724, 0.9589, 0.5219], ["O", 0.2822, 0.3764, 0.6707], ["O", 0.5959, 0.4725, 0.2286], ["Y", 0.7797, 0.6411, 0.4246], ["O", 0.5152, 0.1941, 0.81], ["O", 0.2975, 0.0808, 0.1806], ["Y", 0.3362, 0.7692, 0.3777]]}, "structure_after_r2scan": {"lattice_angstrom": [[11.336, 0.108, 0.075], [0.108, 11.261, 0.206], [0.075, 0.206, 11.311]], "sites_fractional": [["Y", 0.8622, 0.0867, 0.4101], ["O", 0.1974, 0.6638, 0.4794], ["O", 0.96, 0.2436, 0.5114], ["Y", 0.2493, 0.4828, 0.2795], ["Mg", 0.0101, 0.9544, 0.0303], ["Y", 0.3619, 0.9045, 0.0897], ["O", 0.6773, 0.7133, 0.004], ["Mg", 0.384, 0.3268, 0.8107], ["Mg", 0.127, 0.3406, 0.5875], ["O", 0.0085, 0.8894, 0.1992], ["Mg", 0.8683, 0.9518, 0.841], ["O", 0.992, 0.2972, 0.945], ["Y", 0.9571, 0.2157, 0.1194], ["Mg", 0.1079, 0.755, 0.1373], ["Mg", 0.0934, 0.2694, 0.3669], ["Mg", 0.4744, 0.4021, 0.1169], ["Y", 0.1086, 0.4065, 0.8397], ["Y", 0.6134, 0.9176, 0.3651], ["Mg", 0.5936, 0.8643, 0.9288], ["O", 0.9542, 0.7515, 0.0329], ["O", 0.5203, 0.244, 0.0526], ["O", 0.0407, 0.9555, 0.8609], ["O", 0.0149, 0.1337, 0.2993], ["Y", 0.6247, 0.4418, 0.6429], ["O", 0.3247, 0.0117, 0.9237], ["O", 0.4137, 0.6813, 0.7244], ["Mg", 0.8537, 0.398, 0.9502], ["O", 0.9445, 0.6995, 0.5356], ["O", 0.76, 0.3696, 0.8104], ["O", 0.4445, 0.7782, 0.9609], ["O", 0.4598, 0.8673, 0.4945], ["O", 0.6949, 0.2619, 0.5984], ["O", 0.5974, 0.5973, 0.4976], ["O", 0.7077, 0.7368, 0.2696], ["Y", 0.6086, 0.0798, 0.6777], ["O", 0.2574, 0.2783, 0.9273], ["Y", 0.0591, 0.7408, 0.8589], ["O", 0.1715, 0.7709, 0.7003], ["O", 0.5163, 0.433, 0.8227], ["Mg", 0.5172, 0.5049, 0.3848], ["O", 0.0583, 0.4918, 0.6566], ["Y", 0.8619, 0.2462, 0.6995], ["O", 0.4621, 0.1334, 0.5484], ["Y", 0.602, 0.2211, 0.43], ["Mg", 0.2714, 0.621, 0.009], ["Y", 0.8696, 0.5928, 0.7034], ["O", 0.0739, 0.223, 0.7219], ["Y", 0.5282, 0.6145, 0.8758], ["O", 0.5551, 0.8994, 0.7582], ["Mg", 0.6195, 0.3031, 0.899], ["O", 0.2123, 0.2017, 0.4876], ["O", 0.0872, 0.3389, 0.1933], ["Mg", 0.4538, 0.1174, 0.9464], ["O", 0.772, 0.9952, 0.2604], ["O", 0.2374, 0.828, 0.223], ["Y", 0.5707, 0.7547, 0.6204], ["O", 0.2039, 0.5713, 0.8603], ["O", 0.1432, 0.4234, 0.4277], ["O", 0.2119, 0.9339, 0.4549], ["O", 0.2588, 0.0164, 0.692], ["O", 0.8817, 0.7912, 0.7632], ["O", 0.7219, 0.8109, 0.511], ["Mg", 0.22, 0.2426, 0.1026], ["O", 0.0962, 0.0985, 0.0611], ["O", 0.7966, 0.0735, 0.7418], ["O", 0.4803, 0.8326, 0.2394], ["Y", 0.3271, 0.8575, 0.8034], ["O", 0.9238, 0.5203, 0.3483], ["Mg", 0.3584, 0.2747, 0.5495], ["Mg", 0.8621, 0.3748, 0.4393], ["Mg", 0.1017, 0.8054, 0.5372], ["Y", 0.1489, 0.9968, 0.2733], ["O", 0.4318, 0.5533, 0.0451], ["O", 0.5579, 0.1078, 0.2806], ["Mg", 0.0472, 0.5631, 0.4781], ["Y", 0.8276, 0.8428, 0.1563], ["O", 0.6721, 0.6184, 0.7364], ["Mg", 0.9959, 0.4978, 0.1877], ["O", 0.1476, 0.585, 0.1485], ["Mg", 0.4274, 0.1789, 0.204], ["O", 0.765, 0.2707, 0.0598], ["O", 0.3974, 0.5998, 0.307], ["O", 0.9415, 0.5504, 0.8761], ["Mg", 0.8619, 0.8483, 0.5968], ["Y", 0.2529, 0.5915, 0.6652], ["O", 0.7767, 0.276, 0.3277], ["Mg", 0.3532, 0.0039, 0.5381], ["O", 0.8296, 0.9878, 0.0152], ["O", 0.6877, 0.0511, 0.4903], ["Y", 0.1636, 0.1091, 0.8688], ["O", 0.3419, 0.3315, 0.2052], ["O", 0.4892, 0.3736, 0.4905], ["Y", 0.5521, 0.6686, 0.1658], ["O", 0.849, 0.4919, 0.0979], ["Y", 0.1077, 0.0757, 0.5882], ["O", 0.2043, 0.7892, 0.9827], ["O", 0.5525, 0.9953, 0.0283], ["O", 0.8052, 0.4786, 0.563], ["Mg", 0.8373, 0.6353, 0.9919], ["Y", 0.6768, 0.1033, 0.1164], ["Mg", 0.7414, 0.3895, 0.1911], ["O", 0.9725, 0.9574, 0.5239], ["O", 0.2832, 0.3786, 0.6754], ["O", 0.5936, 0.4688, 0.2285], ["Y", 0.7796, 0.6423, 0.4278], ["O", 0.5167, 0.1961, 0.8075], ["O", 0.2989, 0.0821, 0.1755], ["Y", 0.336, 0.7724, 0.3769]]}, "run_times": ["r²SCAN and HSE06 on the channel's crystal in our DFT code (8 atoms): 279 s on 16 vCPUs (AMD EPYC).", "melt, quench and vibrations of the glass with PET-MAD, 6 runs (108 atoms): 1,428 to 1,977 s each on 4 vCPUs (AMD EPYC).", "r²SCAN relaxation of the glass in our DFT code, 6 runs (108 atoms): 84 to 479 s each on 16 vCPUs (AMD EPYC, Intel Xeon).", "levels of the glass in our DFT code, once with HSE06 and twice with dielectric-dependent PBE0, 6 runs (108 atoms): 195 to 563 s each on 16 vCPUs (AMD EPYC, Intel Xeon).", "melt and quench of the insulator on the channel with PET-MAD, 10 runs (253 atoms): 1,013 to 1,316 s each on 16 vCPUs (AMD EPYC).", "r²SCAN relaxation of the stack in our DFT code, 10 runs (253 atoms): 282 to 669 s each on 16 vCPUs (AMD EPYC, Intel Xeon)."]}